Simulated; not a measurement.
{"formula": "Tl2BaTcI8", "space_group": "P-1", "property": "magnetic ground state among collinear orders", "method": {"name": "r²SCAN+rVV10", "program": "dft", "known_error": "On insulators without a U in our tests, it told rightly whether a magnet has a net moment or is an antiferromagnet in 124 of 135, missed measured ordered moments by 0.4 μB on average, and gave an order to 9 of 22 that really have none. Its competing phases and elements may have used any of our builds. Put on one zero, their energies agreed within 0.13 meV per atom in nine of ten, but about one magnetic run in fifty ended in another state."}, "notes": ["The moments are spins alone, and a site's is that within a sphere whose radius is about 0.4 of its atom's shortest bond. That holds only a third to three quarters of a 4d or 5d ion's spin.", "A label such as I3 counts that element's sites, in the structure's order.", "The values with spin–orbit coupling rest on a further run, with no atom moved and the spins started along c. All the others leave it out.", "Without a U, the gap in r²SCAN+rVV10 of a compound with moments on an open d shell can be several times too narrow."], "caution": "Some of these results are doubtful; see the notes after them.", "structure": {"cell": {"a": 6.892, "b": 8.242, "c": 9.341, "alpha": 78.41, "beta": 70.96, "gamma": 78.6}, "sites": [["Tl", "2i", 0.3871, 0.4622, 0.7771], ["Ba", "1a", 0, 0, 0], ["Tc", "1f", 0.5, 0, 0.5], ["I", "2i", 0.1524, 0.8472, 0.64], ["I", "2i", 0.1633, 0.596, 0.1131], ["I", "2i", 0.2619, 0.3027, 0.4974], ["I", "2i", 0.4697, 0.9818, 0.2135]], "relaxed_in": "r²SCAN+rVV10", "starting_structure": "a calculated one from the Alexandria database"}, "values": {"magnetic_order": "antiferromagnetic", "kind_of_order_is_decided_in_this_method": true, "net_moment_μB_per_formula_unit": 0.0, "site_moments_μB": {"Tc": [2.21, -2.21], "I3": [0.05, -0.05]}, "with_spin_orbit": {"sizes_of_spin_moments_μB": {"Tc": 2.19}}, "without_it_on_the_same_k_points": {"sizes_of_spin_moments_μB": {"Tc": 2.21}}, "list_of_orders": [{"order": "the ground state's order (spins opposed in all of the Tc–Tc pairs at 6.90 Å, all at 8.24 Å and all at 9.35 Å)", "energy_meV_per_magnetic_atom": -11.2}, {"order": "spins opposed in all of the Tc–Tc pairs at 6.90 Å, all at 8.24 Å and none at 9.35 Å", "energy_meV_per_magnetic_atom": -10.6}, {"order": "spins opposed in all of the Tc–Tc pairs at 6.90 Å, none at 8.24 Å and none at 9.35 Å", "energy_meV_per_magnetic_atom": -8.6}, {"order": "spins opposed in none of the Tc–Tc pairs at 6.90 Å, all at 8.24 Å and all at 9.35 Å", "energy_meV_per_magnetic_atom": -6.9}, {"order": "parallel spins", "energy_meV_per_magnetic_atom": 0}]}, "ground_state": {"method": "r²SCAN+rVV10", "program": "dft", "energy_above_hull_meV_per_atom": 51}, "notes_on_the_results": {"notes": ["By their coarse meshes of k-points, the list's energies can be several meV off.", "The crystal's strongest bonds, judged by their lengths, formed layers before its relaxation, and now form a three-dimensional network.", "Spins are opposed in all of the Tc–Tc pairs at 6.89 Å and in all at 8.24 Å. The spins form alternating (111) layers, 5.5 Å apart. With its spins parallel, the net moment is 3.00 μB per formula unit, which counts the spin outside the spheres too.", "This is the lowest state found from nine collinear starts. The list's distances and energies, per Tc, are from rougher runs with fewer k-points, on the structure relaxed from parallel spins. With the two compared states relaxed and with the full k-points, this state lies 11.3 meV per Tc below parallel spins. The list leaves out further states, from −6.1 up."]}}